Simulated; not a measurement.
{"formula": "BaSr3O4", "space_group": "Cmmm", "property": "point defect", "of": {"defect": "O vacancy", "site": ["O", "4h", 0.261, 0, 0.5]}, "method": {"name": "r²SCAN supercell at one k-point, searched from several starting structures in PBEsol, corrected for its size, and set against HSE06's band edges", "program": "VASP 6.6.1, with our DFT code for the band edges and the permittivity, and pydefect 0.10.1 for the correction", "known_error": "Seven anion vacancies' levels were 0.6 eV from measured ones on average; formation energies were 0.5 eV off for Schottky and Frenkel pairs, nearly all in halides, and a like calculation of neutral oxygen vacancies was 0.8 eV off."}, "notes": ["The remaining notes are on the crystal's structure and ground state.", "The gap in r²SCAN is typically 20 to 30% too narrow, by our tests."], "caution": "Some of these results are doubtful; see the notes after them.", "structure": {"cell": {"a": 7.45, "b": 10.521, "c": 3.715}, "sites": [["Ba", "2a", 0, 0, 0], ["Sr", "2b", 0.5, 0, 0], ["Sr", "4f", 0.25, 0.25, 0.5], ["O", "4h", 0.261, 0, 0.5], ["O", "4i", 0, 0.255, 0]], "relaxed_in": "r²SCAN", "starting_structure": "a calculated one from the Alexandria database"}, "values": {"host_band_gap_eV": 4.17, "stable_charges": [2, 1, 0], "further_charges_may_be_stable": true, "transition_levels": [{"charges": "+2/+1", "above_valence_band_eV": 2.43, "below_conduction_band_eV": 1.74}, {"charges": "+1/0", "above_valence_band_eV": 4.0, "below_conduction_band_eV": 0.17}], "formation_energy_with_fermi_level_at_valence_band_top_eV": {"+2": -4.97, "+1": -2.54, "0": 1.46}, "formation_energy_with_fermi_level_in_mid_gap_eV": -0.8, "growth_for_these_energies": {"favours_the_defect": "most", "chemical_potentials_from_elements_at_0_K_eV": {"O": -5.46}, "in_equilibrium_with": ["the phases into which the crystal would decompose, in its place", "solid BaO from the Materials Project", "solid Ba₂O from our own calculations"]}, "opposite_growth": {"chemical_potentials_from_elements_at_0_K_eV": {"O": -1.1}, "in_equilibrium_with": ["the phases into which the crystal would decompose, in its place", "O₂ gas at 1000 K and 1 bar"], "adds_to_formation_energy_eV": 4.36}, "unpaired_electrons": {"+2": 0, "+1": 1, "0": 0}, "capture_of_a_carrier": {"charge_before": 1, "captures": "hole", "zero_phonon_line_eV": 2.43, "relaxation_energy_eV": 0.72, "mean_phonon_energy_meV": 39, "huang_rhys_factor": 18.5, "classical_barrier_to_nonradiative_capture_eV": 1.02, "emission_peak_if_radiative_eV": 1.71, "emission_width_at_300_K_eV": 0.49}}, "ground_state": {"method": "r²SCAN", "program": "our DFT code", "energy_above_hull_meV_per_atom": 26, "magnetic_order": "none"}, "notes_on_the_results": {"notes": ["Charges from +2 to 0 were calculated, in a supercell of 48 atoms whose images lie 9.8 Å apart. There, at one mean-value k-point, away from Γ, VASP relaxed six defect structures with PBEsol, and then, with r²SCAN, the best at each charge that the defect held. A relaxation stops, often at its first step in the second functional, once it is predicted to gain under 4 meV more in the first or 8 meV in the second, and that gain is counted. One that runs out of steps may have up to 50 meV left. The size correction (after Kumagai and Oba) uses a static permittivity of 23 to 25 by axis. Of two sites it is on the one that is lowest at a charge of +2, by 0.26 eV in PBEsol. Its other charges were started only there, and on another site its levels may differ.", "Aligned by the mean electrostatic potential, HSE06's valence-band top lies 0.75 eV below r²SCAN's, and its conduction-band bottom 0.30 eV above r²SCAN's, whose gap is 3.12 eV with the supercell's settings. Unless it is said below, a deep level stays put while those edges move, so its depth changes by that edge's shift.", "At a charge of +2, its 4 nearest Sr (at first 2.57 to 2.63 Å away) move about 0.2 Å outwards, and its 2 nearest Ba (at first 2.69 Å away) move about 0.1 Å outwards. At a charge of +1, with one unpaired electron and 75% of the atoms' spin on two Ba, four Sr and one O, its 4 nearest Sr (at first 2.57 to 2.63 Å away) move about 0.15 Å outwards, and its 2 nearest Ba (at first 2.69 Å away) move about 0.05 Å outwards. At a charge of 0, its 4 nearest Sr (at first 2.57 to 2.63 Å away) move about 0.1 Å outwards, and its 2 nearest Ba (at first 2.69 Å away) move about 0.05 Å outwards.", "These energies put the crystal 26 meV per atom above its competing phases of other formulas, which is within the functional's error, so it is taken as level with them, which narrows the chemical potentials' range or fixes them.", "At a charge of +1 the defect can capture a hole from the valence-band top, which frees 2.43 eV. The atoms then move, by 1.9 amu^½ Å in mass-weighted distance, and give 0.72 eV to phonons, so the emission peaks at 1.71 eV. Of that relaxation, 0.43 eV is the correction for the cell's size, mostly for the ions' polarisation beyond it. The motion and its forces are only those within the cell. By the forces that set off that motion, the phonons' mean energy is 39 meV, and so the Huang–Rhys factor is 18. That makes the band 0.39 eV wide at half its height in the cold, and 0.49 eV at 300 K. The two states' parabolas cross 1.0 eV up, which is the classical barrier to capture without light. Any error in HSE06's gap passes into these energies. Stiff modes rule the phonons' mean energy, so the Huang–Rhys factor is a lower bound. The hole is taken from its band's edge, though by this method it first traps itself in this crystal, by 0.40 eV, which would lower the zero-phonon line by as much. In our tests in GaN, this method's emission peaks were 0.15 to 0.9 eV too low.", "No run was made at a negative charge, since the search stops where PBEsol shows no level of the defect's own for more electrons, so such a state isn't ruled out.", "O₂ is taken as no richer than at 1000 K and 1 bar, and all else is at 0 K. With the Fermi level less than 2.54 eV above the valence-band top its energy is below zero, so it would form until it had pushed the Fermi level back.", "HSE06 often makes so wide a gap too narrow, by a few tenths of an eV or, in the widest, by over 2 eV, so levels may lie further from one edge or both than is given, and one just inside the true gap may be missed. The edges' error also passes into the formation energies of charged states, and of those with a shallow or localised carrier.", "The remaining notes are on the crystal's structure and ground state.", "Learned potentials relaxed some other structures of this formula and put them higher, and DFT didn't calculate them, so one may still be lower."]}, "run_times": {"this_property": ["Our DFT code, r²SCAN single point (8 atoms, 54 k-points): 6 s on 4 vCPUs (AMD EPYC).", "Our DFT code, HSE06 single point with band energies (8 atoms, 45 k-points, bands at 3 k-points): 23 s on 16 vCPUs (AMD EPYC).", "Our DFT code, r²SCAN single point with band energies (8 atoms, 128 k-points, bands at 4 k-points): 5 s on 4 vCPUs (AMD EPYC).", "Our DFT code, r²SCAN DFPT Γ-point phonons, permittivity and Born charges with their ground state (8 atoms, 54 k-points, further k-points of its own for the field's response): 15 s on 16 vCPUs (AMD EPYC).", "pydefect, finite-size charge corrections, 8 runs: 2 to 4 s each on 4 vCPUs (AMD EPYC), summing to 24 s.", "Its runs, timed or not, include those on the perfect crystal, and any on an element, but not those behind its hull of competing phases."]}}